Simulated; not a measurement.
{"subject": "Segregation of Cu in place of Mo to the coincidence interface of tetragonal MoSi2(110) with O-terminated α-quartz SiO2(0001)", "series": ["Guests in place of Mo at the coincidence interface of tetragonal MoSi2(110) with O-terminated α-quartz SiO2(0001), in which the guest changes", "Cu in place of Mo at the interfaces of MoSi2 (C11b), in which the other material or the faces that meet changes"], "method": "Plane-wave PAW r²SCAN, at a cutoff of 540 eV, with no spin–orbit coupling, zero-point energy or entropy. The periodic cell has 260 sites and one guest for every 1.59 nm² of the interface, 13.6 Å from its images. Its size is fixed, and its second interface, whose atoms are held, is 11.6 Å away across the MoSi2. The learned potential PET-MAD proposed forms at the interface from 53 starts. r²SCAN relaxed 5 of those forms, mostly the likeliest to be lowest. The perfect crystal, in a cell of 81 sites, was searched likewise. Throughout, the perfect crystal included, the guest replaces one Mo atom. It may prefer another sort of site, which isn't compared here. A guest beside a vacancy wasn't tried, and a large one may lie lower there. Nor was it tried on the sites of the SiO2 or inside that, where it may lie lower. Relaxations ran to 0.015 eV/Å, looser than the program's default, on 2 k-points with a Gaussian smearing of 0.25 eV. Each energy is a single point on 16 k-points, at a smearing of 0.15 eV, with a search for lower electronic states, extrapolated to no smearing. In those the program solves a few k-points and interpolates to the rest, which isn't its default, and the search's trials take a coarser mesh. The other cells' meshes are about as dense. The other methods are such single points on r²SCAN's lowest structures, scaled to their own volume of MoSi2: PBEsol (510 eV, lengths × 0.9978) and RPBE (510 eV, lengths × 1.0101). Neighbours are an element's atoms up to 1.25 times as far as its nearest. A segregation energy is a form's energy less that of the guest's lowest form in the perfect crystal, so a negative one means that the interface binds it. The perfect crystal's lowest form was also relaxed in r²SCAN in a cell of 432 sites. That changes its lowest energy by -0.04 eV in r²SCAN, -0.04 eV in PBEsol and -0.03 eV in RPBE, and the segregation energies count from there. Whether the guest would dissolve or precipitate isn't tested.", "known_errors": "In our tests on 6 cases at interfaces, twice the area moved the lowest segregation energy by 0.04 eV on average (8% of the mean size, and at most 0.11 eV), and the change in the work of separation by 0.07 eV on average (8% of the mean size, and at most 0.18 eV). Harder searches on other potentials found a form over 0.05 eV lower, in the bulk or at the interface, in none of 20 random cases, and on the faces in 4 of 20. None of those tests had a compound wire or SiO2. In MoSi2 and WSi2 a defect's energy can converge slowly with the cell's size. So a weak binding's sign may differ at a lower coverage. ", "lab_check": "Too few measurements could be compared to pass or fail our segregation energies at interfaces. Against the only one, a loosely measured enthalpy at Al's interface with Al₂O₃, r²SCAN bound the guest too weakly, by 57% of the measured size.", "clean_interface": {"method": "r²SCAN", "surface_cells_of_wire_and_partner": [9, 7], "angle_between_their_shortest_lattice_vectors_deg": 19.0, "wire_strain_percent": 0, "partner_principal_strains_percent": [4.4, 4.0], "wire_thickness_A": 11.6, "partner_thickness_A": 11.3, "wire_atoms_in_a_full_layer": 27, "wire_atoms_added_at_the_interface": 6, "wires_outer_layers": [{"atoms": 6, "spacing_from_the_partners_first_layer_A": 0.84}, {"atoms": 27, "spacing_from_the_partners_first_layer_A": 2.99}], "pairs_across_the_interface": {"Mo-O": {"shortest_A": 1.95, "within_2.64_A": {"pairs_per_nm2": 2.5, "mean_A": 2.26}}, "Mo-Si": {"shortest_A": 3.43}, "Si-O": {"shortest_A": 1.62, "within_2.12_A": {"pairs_per_nm2": 7.5, "mean_A": 1.64}}, "Si-Si": {"shortest_A": 2.95}}, "work_of_separation_J_m2": 5.44, "parted_face": "The faces keep the interface's own arrangement or number of atoms, so they aren't both perfect.", "work_of_adhesion_against_a_perfect_face_J_m2": 4.83, "work_of_parting_one_layer_within_the_wire_J_m2": 3.98, "bonds_that_the_partners_bare_face_formed_A": {"O-O": [1.45, 1.6, 1.61, 1.61, 1.61, 1.62]}, "partner": "Every layer of it has distorted, by 0.36 to 0.96 Å.", "found_by": "learned potentials' searches over translations and the number of the wire's formula units, with the lowest forms relaxed in r²SCAN. The orientation and termination were chosen, and the interface was kept sharp.", "antisites": "The clean interface already has Mo on a site of the crystal's Si (1.3 Å from the plane). Sites here are named by their atoms in the clean cell. So a guest or vacancy in such an atom's place is really on the other sublattice, and its binding includes that antisite's removal, while the other element in its place restores the crystal's order."}, "in_the_perfect_crystal": [{"form": "in place of Mo", "r²SCAN": {"site_without_the_guest": {"neighbours": "10 Si at a mean 2.60 Å and 4 Mo at a mean 3.20 Å", "Voronoi_volume_A3": 13.3}, "guest_to_neighbours_A": {"Si": [2.62, 2.62, 2.62, 2.62, 2.62, 2.62, 2.62, 2.62, 2.65, 2.65], "Mo": [3.22, 3.22, 3.22, 3.22]}, "guest_Voronoi_volume_A3": 13.5, "largest_move_of_the_host_A": 0.03, "guest_Bader_charge_e": 0.01}}], "at_the_interface": [{"form": "in place of Mo, 1.3 Å from the plane", "such_places_per_nm2": 0.63, "r²SCAN": {"site_without_the_guest": {"neighbours": "1 O at a mean 2.39 Å, 5 Si at a mean 2.72 Å and 4 Mo at a mean 2.75 Å", "Voronoi_volume_A3": 16.1}, "guest_to_neighbours_A": {"Si": [2.46, 2.6, 2.67, 2.76, 2.86], "Mo": [2.68, 2.72, 2.74, 2.84], "O": [2.88]}, "guest_Voronoi_volume_A3": 16.7, "largest_move_of_the_host_A": 0.28, "guest_Bader_charge_e": 0.03, "segregation_energy_eV": -3.21}}, {"form": "in place of Mo, on the plane", "such_places_per_nm2": 0.63, "r²SCAN": {"site_without_the_guest": {"neighbours": "1 O at a mean 1.95 Å", "Voronoi_volume_A3": 16.2}, "guest_off_that_site_A": 1.07, "guest_to_neighbours_A": {"O": [1.86, 2.22], "Si": [2.31]}, "guest_Voronoi_volume_A3": 19.2, "largest_move_of_the_host_A": 0.21, "guest_Bader_charge_e": 0.43, "segregation_energy_eV": -2.37}}, {"form": "in place of Mo, 1.8 Å from the plane (the roomiest site)", "such_places_per_nm2": 0.63, "r²SCAN": {"site_without_the_guest": {"neighbours": "6 Si at a mean 2.55 Å and 4 Mo at a mean 2.94 Å", "Voronoi_volume_A3": 17.2}, "guest_off_that_site_A": 0.33, "guest_to_neighbours_A": {"Si": [2.42, 2.43, 2.43, 2.48, 2.79, 2.84], "Mo": [2.67, 2.8, 2.9, 3.28]}, "guest_Voronoi_volume_A3": 16.9, "largest_move_of_the_host_A": 0.43, "guest_Bader_charge_e": -0.23, "segregation_energy_eV": -2.19}}, {"form": "in place of Mo, 1.8 Å from the plane (the tightest site)", "such_places_per_nm2": 0.63, "r²SCAN": {"site_without_the_guest": {"neighbours": "9 Si at a mean 2.57 Å and 2 Mo at a mean 3.16 Å", "Voronoi_volume_A3": 13.4}, "guest_to_neighbours_A": {"Si": [2.42, 2.43, 2.47, 2.49, 2.59, 2.65, 2.86, 2.93, 3.01], "Mo": [2.98, 3.09], "O": [3.24, 3.71]}, "guest_Voronoi_volume_A3": 14.5, "largest_move_of_the_host_A": 0.72, "guest_Bader_charge_e": -0.27, "segregation_energy_eV": -1.28}}], "lowest_form": {"segregation_energy_eV": {"r²SCAN": -3.21, "PBEsol": -2.98, "RPBE": -3.02}, "agreement": "The methods agree on the sign. In r²SCAN, PBEsol and RPBE the interface binds the guest. They span 0.23 eV, or 7% of the largest."}, "cohesion": {"method": "The cell is parted between its two materials by 13 Å of vacuum, with a dipole correction, and relaxed. The change in the work of separation is the guest's energy on the faces less that in its lowest form at the interface (Rice and Wang's measure), so a positive one strengthens it and a negative one embrittles it. This is ideal brittle parting, with no plasticity, and it matters only as far as the guest gathers there. r²SCAN relaxed 2 of the potential's forms on the faces. The two materials stay joined at the cell's second interface.", "lab_check": "This sort missed its lab check, of the sign of a guest's effect on adhesion. With the guest in the lowest form that counted on either face, r²SCAN (in some cases r²SCAN+rVV10) had the right sign in 12 of 13 cases where it lowers a measured adhesion, and in 6 of 11 where it raises one (3 of 11 before we found values on oxides' faces unsound, and stopped counting them). With the guest kept on the wire's face those were 9 of 13 and 9 of 11. Most of the measurements are loose, and a bare face can be far more reactive than a real one.", "doubts": ["The bare oxygen-rich face is far more reactive than a real one, and the lowest way of pairing its oxygens wasn't searched for.", "Some of these results are doubtful; see the notes after them."], "with_the_guest_on_the_face_of_the_wire": {"form": "in place of Mo, 1.7 Å beneath the outermost plane of the face of MoSi2, though open to the vacuum", "r²SCAN": {"site_without_the_guest": {"neighbours": "4 Si at a mean 2.66 Å and 4 Mo at a mean 2.75 Å"}, "guest_to_neighbours_A": {"Si": [2.41, 2.42, 2.42, 2.71], "Mo": [2.69, 2.76, 2.77, 2.82]}, "largest_move_of_the_host_A": 0.25, "guest_Bader_charge_e": -0.09, "change_in_work_function_eV": 0.03, "segregation_energy_eV": -4.07}, "change_in_work_of_separation_eV_per_guest": {"r²SCAN": -0.87, "PBEsol": -0.87, "RPBE": -0.61}, "at_this_coverage": {"r²SCAN": {"J_m2": -0.09, "percent_of_the_clean_work": -1.6}}, "agreement": "The methods agree on the sign. In r²SCAN, PBEsol and RPBE it lowers the work of this parting, which may not be the easiest. They span 0.26 eV, or 30% of the largest."}, "with_the_guest_on_the_face_of_the_other_material": "No value is given. That parting may be the easier one.", "notes_on_the_results": {"doubts": ["The host's moves on the faces count from a stored cell, which moves by up to 0.2 Å with no guest.", "In r²SCAN, PBEsol and RPBE, on the faces, the cell without the guest is magnetic, and the guest can change its moments.", "The clean MoSi2 parts more easily within itself, so this isn't where the joint would break, and its own atoms may also gain by staying on the other face.", "So its faces are metastable, and the value of a guest that disturbs them is unsure by up to about 2.0 eV."]}}, "structure": {"about": "The lowest form at the interface, relaxed in r²SCAN, in Å, from the guest outwards. The interface is normal to z.", "cell": [[13.552, 0.0, 0.0], [6.744, 11.755, 0.0], [-0.234, 0.089, 22.927]], "atoms": "Cu 0.00 0.00 0.00; Si 2.13 1.20 -0.25; Si -0.05 -2.59 -0.26; Si -2.30 1.35 -0.27; Mo -2.33 -1.29 -0.27; Mo 2.31 -1.42 -0.23; Mo -0.04 2.72 -0.28; Si -1.15 -0.66 -2.41; Mo 1.11 0.61 -2.54; Si -2.05 -0.35 1.96; O -0.63 -0.30 2.80; Si -1.13 1.94 -2.45; Si 1.11 -1.97 -2.46; Si 2.45 -2.36 1.99; Si 0.33 -1.21 3.74; O 1.10 -2.39 2.94; O -3.04 0.60 2.85; Si 1.06 3.24 -2.47; Si 3.36 -0.70 -2.48; Mo -3.43 0.66 -2.49; Mo -1.15 -3.29 -2.50; Si -2.23 -3.84 -0.22; Si 2.16 3.93 -0.29; O 2.37 2.67 2.74; Si -2.24 3.94 -0.25; Si 4.54 -0.06 -0.23; Si -4.55 0.04 -0.22; Si 3.33 1.92 -2.49; Si 2.26 -3.99 -0.25; O 1.50 -0.27 4.37; Si -3.41 -1.97 -2.50; Si 3.70 2.22 1.92; Si -0.02 -0.03 -4.74; Mo 4.40 2.55 -0.33; Mo -0.05 5.12 0.81; O -0.65 -1.88 4.83; Si -4.53 -2.62 -0.25; Mo -0.04 -5.25 -0.35; Si 4.53 -2.67 -0.28; O 0.38 2.78 4.49; Si 1.38 3.67 3.57; Mo -4.61 2.63 -0.27; Mo -1.18 4.57 -2.51; Si 1.11 -4.60 -2.49; Si -3.42 3.25 -2.51; Mo 3.37 -3.32 -2.50; O 0.49 4.64 2.63; O 4.41 1.11 2.86; Si 2.23 1.26 -4.72; Mo -0.04 2.59 -4.73; Mo -2.29 -1.34 -4.72; Mo 2.24 -1.35 -4.74; Si -2.30 1.27 -4.75; Si -0.04 -2.64 -4.75; Si -3.52 1.69 3.94; O 3.53 -3.25 2.81; O -2.24 2.31 4.67; Si 2.70 -0.42 5.44; Si -0.88 2.63 5.48; O -3.35 -2.14 4.73; Mo 3.33 4.55 -2.51; Mo 5.61 0.62 -2.52; O -4.36 2.91 3.28; Si -3.41 -4.60 -2.45; O -5.14 -2.12 2.81; Si -5.67 -0.68 -2.49; O -3.44 -4.18 3.16; Si -3.13 -5.16 1.90; Si -2.02 -2.05 5.66; O 4.19 -0.52 4.82; Si 1.08 5.85 -2.45; Si 5.63 -2.00 -2.52; O -1.67 -5.85 2.35; Si 5.27 0.21 3.87; Si 2.23 3.90 -4.75; Si 4.49 -0.03 -4.77; Si -2.28 3.90 -4.76; Si -2.28 -3.94 -4.74; Si -4.53 -0.02 -4.78; Si 2.26 -3.94 -4.77; Si -4.37 -3.06 3.88; O -0.61 1.40 6.50; Si 6.66 1.26 -0.22; O -4.55 0.96 4.94; Si 4.49 5.09 -0.32; O 2.40 4.51 4.54; Mo -4.42 -5.28 -0.18; Si -6.43 -1.52 2.02; Mo -6.78 -1.35 -0.31; Si 5.59 3.22 -2.55; O 2.47 -1.79 6.23; O 2.67 0.86 6.40; O 6.14 -0.97 3.20; Mo -5.66 -3.30 -2.50; O -2.20 -0.75 6.62; Mo 4.46 2.60 -4.77; Si -0.05 5.20 -4.75; O 0.37 -5.75 4.09; Mo -4.56 2.59 -4.74; Mo 1.11 0.62 -6.96; Si 4.48 -2.66 -4.79; Mo -0.02 -5.25 -4.75; Si -1.20 -0.69 -6.95; Si -4.56 -2.64 -4.78; Si 1.13 -1.99 -6.99; O 1.53 -4.24 5.86; Si -1.19 1.92 -7.08; O 3.06 -5.50 4.07; O -1.13 4.01 6.28; O -1.86 -3.41 6.49; Si -1.39 0.36 7.48; Si 1.08 3.12 -6.90; Si 1.72 -5.59 5.00; Si 6.68 3.90 -0.33; Mo -1.15 -3.28 -6.96; Mo -3.41 0.62 -6.96; Si -6.68 -4.03 -0.21; Si 3.33 -0.70 -7.03; O 6.32 1.20 4.58; Si 2.08 -3.17 6.93; O 5.06 4.25 4.35; Si 3.80 4.46 5.35; Si -3.38 -1.96 -7.05; Si 3.37 1.93 -7.08; O 3.84 3.24 6.41; O -5.50 -3.81 4.76; Si 3.30 2.02 7.32; Si -6.01 1.11 5.64; Si 6.74 1.27 -4.74; Si 4.45 5.19 -4.78; O 6.95 3.95 2.53; O -0.27 -0.40 8.38; Mo -1.16 4.52 -6.98; Si -3.46 3.20 -6.96; Mo -6.80 -1.34 -4.75; Mo -4.53 -5.26 -4.78; Mo 3.37 -3.28 -7.03; Si 7.87 1.94 -2.47; Si 5.61 5.87 -2.51; Si 1.12 -4.63 -7.04; O 0.92 -2.83 8.01; Si 6.06 5.04 3.35; O -2.48 1.22 8.33; O 2.08 2.53 8.23; Si -2.51 -4.72 7.16; Mo 5.60 0.63 -6.95; Si -0.69 5.23 7.24; Si -0.05 -0.04 -9.01; O -6.24 -0.21 6.50; Mo 3.36 4.53 -7.09; Si -5.68 -0.66 -7.05; Si -3.43 -4.58 -7.07; Si 8.30 3.21 1.95; O 3.43 -3.77 7.58; Si 6.75 3.89 -4.78; Si -6.79 -3.94 -4.76; Si -1.14 -5.88 -7.00; Si 5.64 -1.98 -7.03; Si 0.37 -1.73 9.07; O 3.97 5.88 6.07; Mo 7.87 4.55 -2.50; O 4.53 1.42 8.20; O 0.48 4.69 8.23; Si -7.92 -4.62 -2.43; Si 0.01 -2.73 -9.11; Si 5.59 3.21 -7.03; O -4.07 3.40 7.93; Mo -0.06 2.47 -9.25; Mo 2.19 -1.31 -9.23; Mo -5.66 -3.27 -7.01; Mo -2.22 -1.29 -9.29; Si -6.97 -4.01 5.40; O -3.93 -4.31 7.80; Si 2.17 1.28 -9.51; Si 1.25 3.58 9.11; O -1.45 -5.27 8.24; Si -3.40 2.38 9.00; O 5.54 -1.06 8.19; O -5.50 -2.12 8.02; Si 1.57 4.26 -8.86; O -7.34 -2.66 6.22; Si -2.39 1.31 -9.63; Si -6.78 -1.54 7.24; O -1.99 5.75 8.04; O -8.11 -4.29 4.29; Si -2.44 3.90 -9.05; O 1.68 -1.30 9.95; Si 4.59 0.02 -9.10; O 7.50 2.47 6.49; O -0.75 -2.44 9.96; O 0.16 2.70 9.95; Si 8.94 5.22 -0.24; O -3.35 -2.41 9.50; Si -4.57 -3.19 8.79; Mo -9.01 -5.24 -0.19; O -8.73 -5.43 1.96; Si 5.17 0.23 9.11; Si 2.19 -4.05 -9.47; Mo -0.02 -5.27 -9.15; Si -4.52 -2.64 -9.18; Mo -4.59 2.56 -9.19; Mo 4.50 2.52 -9.33; Si -4.53 -0.14 -9.69; Si -2.22 -3.90 -9.71; Si -5.69 -5.80 -7.04; O -6.85 -5.29 6.38; Si 7.88 1.91 -7.06; O -2.42 3.26 9.97; Si 4.50 -2.63 -9.45; Si -9.32 -4.67 3.26; O 4.06 -0.20 10.21; O -4.60 1.73 9.84; O 2.25 0.17 -10.92; Si -2.22 -2.45 10.66; O 2.32 4.33 10.06; O -1.27 1.59 -11.04; Si -1.14 2.91 10.88; Si 2.79 -0.80 10.99; O 3.04 -5.06 9.77; Si 8.99 5.20 -4.75; Mo 7.85 4.54 -6.96; Si 8.12 3.81 7.15; Mo -9.04 -5.25 -4.76; Mo -6.83 -1.27 -9.15; O 0.43 -5.61 10.02; O 8.54 4.89 6.01; O -2.13 -1.28 -11.29; O 6.96 4.40 8.12; Mo -4.58 -5.19 -9.26; O -0.43 3.91 -10.89; Si -7.93 -4.61 -7.11; O 3.52 -2.06 -10.88; Si 4.50 5.35 -9.30; Si 6.73 1.36 -9.49; Si -0.24 5.57 -10.40; O 6.53 0.70 9.81; O -5.52 -3.98 9.81; Si 10.14 5.86 -2.47; Si 6.76 3.93 -9.12; O 1.79 -4.14 -11.15; O 5.00 4.57 9.97; Si 1.82 -5.31 10.78; Si 6.10 5.38 9.09; Si -5.74 1.05 10.74; O -2.15 -3.91 -11.40; Si 3.70 4.27 10.90; O 4.16 2.79 -11.26; Si -6.81 -3.79 -9.59; O -4.89 -0.29 -11.37; O 3.73 5.30 -10.84; O -8.17 -3.80 9.33; Si -7.00 -4.10 10.42; O 7.51 1.97 -11.01; O -6.91 -3.20 -11.23; Si -9.38 -4.67 8.69; Si 10.13 5.85 -7.06; Mo -9.07 -5.26 -9.23; Si 8.95 5.12 -9.52; O -7.19 -5.62 10.93; O 9.22 5.11 -11.21"}, "run_times": ["relaxations with the learned potential PET-MAD, which propose the guest's sites, 3 runs (81 to 260 atoms): 52 to 944 s each on 16 vCPUs (AMD EPYC, Intel Xeon).", "r²SCAN relaxation, 3 runs (81 atoms): 50 to 136 s each on 8 vCPUs (AMD EPYC, AMD EPYC 9755, Intel Xeon).", "r²SCAN single point, with a search for lower electronic states, in the DFT code, 4 runs (81 atoms): 231 to 467 s each on 8 vCPUs (AMD EPYC, Intel Xeon).", "PBEsol stresses of the perfect crystal, for its lattice, in the DFT code (3 atoms): 20 s on 16 vCPUs (AMD EPYC).", "PBEsol single point, with a search for lower electronic states, in the DFT code, 4 runs (81 atoms): 82 to 367 s each on 8 vCPUs (AMD EPYC, Intel Xeon).", "RPBE stresses of the perfect crystal, for its lattice, in the DFT code (3 atoms): 19 s on 16 vCPUs (AMD EPYC).", "RPBE single point, with a search for lower electronic states, in the DFT code, 4 runs (81 atoms): 97 to 374 s each on 8 vCPUs (AMD EPYC, Intel Xeon).", "r²SCAN relaxation, 9 runs (260 atoms): 178 to 1,428 s each on 16 vCPUs (AMD EPYC, AMD EPYC 9755, Intel Xeon, Intel Xeon 6975P-C).", "r²SCAN single point, with a search for lower electronic states, in the DFT code (260 atoms): 3,473 s on 32 vCPUs (Intel Xeon).", "r²SCAN single point, with a search for lower electronic states, in the DFT code, 9 runs (260 to 432 atoms): 64 to 251 s each on one H100.", "PBEsol single point, with a search for lower electronic states, in the DFT code, 6 runs (260 to 432 atoms): 31 to 97 s each on one H100.", "PBEsol single point, with a search for lower electronic states, in the DFT code (260 atoms): 448 s on 32 vCPUs (AMD EPYC).", "RPBE single point, with a search for lower electronic states, in the DFT code, 6 runs (260 to 432 atoms): 32 to 105 s each on one H100.", "RPBE single point, with a search for lower electronic states, in the DFT code (260 atoms): 518 s on 32 vCPUs (Intel Xeon).", "r²SCAN relaxation, in which at least one calculation stopped for want of memory: 2,984 s on 16 vCPUs (Intel Xeon).", "r²SCAN relaxation, 6 runs (260 to 432 atoms): 20 to 87 s each on one H100.", "rev-vdW-DF2 stresses of the perfect crystal, for its lattice, in the DFT code (3 atoms): 36 s on 16 vCPUs (Intel Xeon).", "rev-vdW-DF2 single point, with a search for lower electronic states, in the DFT code, 2 runs (81 atoms): 104 to 126 s each on 8 vCPUs (AMD EPYC).", "rev-vdW-DF2 single point, with a search for lower electronic states, in the DFT code, 2 runs (432 atoms): 35 to 36 s each on one H100."]}